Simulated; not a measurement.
{"material": "amorphous SiO₂/largely crystalline HfO₂ with an oxide layer of 50% Dy and 50% Nd", "family": "dipole layers between amorphous silica and largely crystalline hafnia", "design": {"dopant": "Dy", "codopant": "Nd", "share": 50}, "added_cations_1e14_per_cm2": {"Dy": 3.63, "Nd": 3.63}, "method": "Learned potentials made this structure. NEP89 quenched the two films, and PET-MAD relaxed them, and then, with every mass set to 25 u, melted the middle of the stack at 5000 K, held it at 3200 K for 4.5 ps, cooled it to 1400 K in 9 ps and then to 100 K, and relaxed it. r²SCAN in our DFT code at 500 eV (PAW, Γ point, dipole correction) then relaxed it for up to 12 steps, towards 0.12 eV/Å. Atoms tagged 0 stayed where the potentials put them, and those tagged 2 moved as one body. The undoped stacks' and crystalline oxides' values were calculated beforehand in our DFT code, with the same PAW files. A threshold shift is the vacuum step of a blank, which is the same stack with a layer of HfO₂, less this stack's. The learned potential is poor for open 4f shells, so it melted Y in place of Dy, and only the DFT relaxation tells the two apart. There Dy is trivalent, with its 4f electrons held in the core, so their levels are left out of the gap. The learned potential is poor for open 4f shells, so it melted La in place of Nd, and only the DFT relaxation tells the two apart. There Nd is trivalent, with its 4f electrons held in the core, so their levels are left out of the gap.", "check_against_measurements": "This method missed its check: for six elements, differences between mean shifts were 0.32 V off, where 0.25 was allowed and predicting no change gives 0.44. That supports a large change's direction, and not its size. The other quantities are unchecked. Measured with Dy alone, in other stacks: about −0.25 V from a 1 nm cap, of which an unknown share reached the interface (Van Elshocht et al., Journal of Vacuum Science and Technology B 27, 209, 2009). No measured shift was compared for Nd.", "limits": "There is no silicon channel, gate metal or fixed charge, and the layer was put at the interface by hand. The potentials have no explicit long-range electrostatics. PET-MAD's energies favour large dipoles more than r²SCAN's do, so it probably exaggerates differences between layers. The slab's free faces can set its gap. The melt's height is fixed by an assumed volume for each oxide, which the added thickness mostly repeats.", "note": "This is one small glass. Its step scatters from glass to glass by 0.6 to 1.2 V, depending on the layer, so only the mean of many is a prediction. A state's shares are as our DFT code divides it among the atoms, and another division would give other shares.", "caution": "Some of these results are doubtful; see the notes after them.", "zero_of_the_shifts": "The blank only adds HfO₂ to HfO₂, which should shift nothing, yet its vacuum step lies 0.26 ± 0.05 V from that of the stack with no layer, for an unknown cause. So the zero of these shifts is unsure by about that much, and those from the blank were mostly more negative than the measured ones.", "threshold_shift_of_all_cells_V": {"mean": -0.592, "standard_error": 0.069, "cells": 128, "mean_from_the_stack_with_no_layer": -0.327}, "r2SCAN": {"vacuum_step_hafnia_less_silica_eV": 1.0, "slab_gap_eV": 3.051, "highest_filled_state_shares": {"Si": 0.0, "O": 0.95, "Hf": 0.05, "Dy": 0.0, "Nd": 0.0}, "lowest_empty_state_shares": {"Si": 0.19, "O": 0.63, "Hf": 0.01, "Dy": 0.03, "Nd": 0.14}, "threshold_shift_V": -1.852, "largest_force_left_eV_per_angstrom": 0.113, "dopants": {"Dy": {"effective_coordination_number": 4.83, "oxygen_bond_angstrom": 2.226, "share_of_its_oxygens_on_Si": 0.44, "share_of_its_oxygens_on_Hf": 0.61}, "Nd": {"effective_coordination_number": 5.6, "oxygen_bond_angstrom": 2.392, "share_of_its_oxygens_on_Si": 0.48, "share_of_its_oxygens_on_Hf": 0.57}}, "Si_O_Si_bridges": 40, "oxygens_on_one_Si": 16, "O_O_bonds": 0}, "structure_from_the_learned_potentials": {"cell_angstrom": [10.5, 10.5, 29.0], "elements": "Si O Si O O O O O O Si O O O O Si Si O Si O Si O O O O Si O Si Si O O Si O O Si Si Si O O O Si O Si O O O Si Si Si Si O O O O O O O O O O O Si Si O O Si O O Si O O O O O O O Hf Hf O O Hf O O O Hf O O Hf O Hf O O Hf O Hf O O Hf Hf O O Hf O O Hf O O O O Hf Hf Hf O O O O O Hf O Hf O O O O O O O O Hf Hf O O O Hf Hf Hf O O O O O O Hf Hf O Dy Dy Dy O O O Nd O O O Nd O Nd Dy O O O O O Nd", "tags": "00010100001101010001111001111001111101100101001000011001000111011110001111212111112121212121211111221211212122221112212222211211122122121222122211111111111111111111", "positions_angstrom": [[9.522, 5.212, 6.244], [1.116, 10.161, 7.455], [8.882, 2.516, 6.237], [1.613, 8.189, 12.64], [2.77, 6.05, 5.412], [7.69, 3.05, 12.686], [8.828, 3.955, 5.46], [6.67, 3.954, 8.81], [2.35, 8.626, 5.53], [1.227, 9.735, 5.865], [0.558, 8.594, 10.266], [9.398, 5.815, 12.287], [7.623, 1.512, 5.97], [4.217, 8.271, 9.878], [9.323, 7.994, 6.184], [3.562, 4.392, 8.893], [2.025, 3.406, 5.149], [4.542, 7.228, 8.695], [2.175, 1.933, 7.2], [0.557, 9.158, 11.848], [8.83, 0.503, 10.49], [0.86, 2.007, 9.343], [2.573, 2.225, 11.319], [5.944, 7.46, 7.876], [6.15, 8.318, 6.496], [1.402, 0.081, 11.728], [9.647, 7.036, 16.543], [9.951, 7.754, 9.333], [2.746, 0.332, 9.399], [8.635, 5.38, 7.612], [1.447, 2.0, 5.743], [6.413, 9.735, 10.136], [6.187, 2.061, 10.784], [5.138, 9.196, 10.955], [9.81, 5.113, 10.963], [1.48, 3.058, 10.423], [1.71, 0.561, 5.022], [4.332, 3.069, 9.26], [4.133, 10.398, 11.469], [3.375, 7.465, 5.98], [9.518, 6.581, 5.402], [6.504, 1.958, 12.433], [7.717, 8.217, 6.076], [4.334, 5.761, 9.366], [3.365, 7.484, 7.605], [2.111, 4.739, 6.125], [3.126, 1.762, 16.436], [8.258, 4.146, 8.587], [6.875, 0.624, 7.136], [3.033, 4.495, 7.421], [9.944, 7.774, 7.69], [7.175, 0.554, 12.936], [0.38, 3.845, 11.309], [5.924, 9.937, 6.589], [8.842, 2.826, 7.835], [8.535, 8.41, 9.719], [4.935, 7.755, 5.525], [0.576, 4.932, 6.624], [10.242, 9.147, 5.496], [10.413, 6.247, 9.889], [7.995, 9.982, 9.631], [5.887, 2.609, 9.315], [5.98, 1.523, 8.129], [5.226, 8.106, 12.118], [2.766, 0.609, 11.008], [8.756, 4.287, 10.085], [9.771, 9.424, 12.725], [1.67, 0.915, 8.352], [10.326, 1.927, 5.865], [8.086, 10.448, 7.982], [2.256, 4.393, 9.86], [1.924, 9.418, 16.725], [1.154, 8.765, 19.736], [6.868, 10.148, 16.118], [1.456, 4.641, 23.974], [5.238, 6.955, 13.802], [8.461, 6.086, 22.443], [2.924, 1.416, 18.047], [10.067, 0.434, 18.24], [10.24, 7.304, 19.827], [6.132, 3.461, 17.917], [0.13, 7.009, 15.254], [6.704, 2.25, 21.968], [9.9, 2.032, 19.594], [1.449, 2.198, 23.911], [8.378, 0.989, 20.348], [3.204, 3.493, 23.55], [1.405, 1.361, 20.139], [6.706, 3.5, 23.554], [5.092, 3.654, 20.243], [4.959, 9.892, 23.97], [3.355, 2.407, 19.867], [10.203, 7.493, 21.953], [3.035, 7.54, 19.795], [10.106, 3.318, 14.242], [1.49, 6.278, 20.334], [8.052, 9.849, 17.935], [1.61, 10.25, 18.496], [6.709, 10.22, 22.157], [8.462, 9.898, 23.968], [6.609, 2.251, 19.829], [3.209, 4.964, 22.158], [8.9, 8.509, 16.515], [6.944, 7.319, 19.783], [10.205, 10.219, 22.146], [4.919, 1.112, 20.284], [3.204, 2.243, 21.962], [3.536, 5.729, 12.849], [4.959, 0.835, 22.448], [10.209, 8.747, 23.536], [1.456, 0.832, 22.435], [10.198, 2.247, 21.956], [7.055, 7.488, 14.227], [6.389, 8.772, 18.504], [8.556, 6.211, 20.366], [8.457, 2.205, 23.92], [4.959, 6.083, 22.447], [8.302, 3.452, 19.628], [3.21, 8.746, 23.54], [6.719, 7.498, 21.961], [3.212, 7.492, 21.958], [3.211, 10.216, 22.15], [4.953, 4.644, 23.978], [3.751, 6.727, 18.112], [3.067, 4.011, 18.805], [1.458, 7.45, 23.906], [1.65, 1.881, 15.785], [4.801, 4.997, 18.73], [10.128, 2.272, 15.867], [8.468, 7.454, 23.918], [6.708, 4.971, 22.164], [7.018, 1.094, 18.177], [8.457, 0.839, 22.442], [1.458, 6.078, 22.439], [8.061, 4.269, 17.749], [4.952, 2.201, 23.924], [3.905, 7.736, 15.027], [4.964, 7.451, 23.916], [8.458, 4.648, 23.975], [10.208, 4.965, 22.154], [6.761, 5.864, 18.417], [6.714, 8.748, 23.546], [10.204, 3.494, 23.546], [1.46, 9.892, 23.961], [1.767, 8.276, 14.96], [4.031, 3.856, 14.026], [6.177, 1.801, 16.259], [10.407, 6.782, 17.932], [8.635, 5.752, 16.402], [5.173, 2.297, 13.268], [8.264, 4.927, 14.154], [4.016, 3.092, 16.058], [9.447, 0.696, 14.903], [8.0, 3.122, 16.024], [9.492, 1.503, 12.589], [4.954, 6.49, 20.308], [4.607, 8.985, 17.017], [8.074, 9.421, 14.449], [3.454, 9.343, 19.026], [5.731, 5.072, 14.295], [8.661, 8.59, 19.448], [4.188, 0.605, 15.978], [9.948, 3.128, 17.794], [2.526, 6.656, 11.235]]}, "structure_after_r2SCAN": {"cell_angstrom": [10.5, 10.5, 29.0], "elements": "Si O Si O O O O O O Si O O O O Si Si O Si O Si O O O O Si O Si Si O O Si O O Si Si Si O O O Si O Si O O O Si Si Si Si O O O O O O O O O O O Si Si O O Si O O Si O O O O O O O Hf Hf O O Hf O O O Hf O O Hf O Hf O O Hf O Hf O O Hf Hf O O Hf O O Hf O O O O Hf Hf Hf O O O O O Hf O Hf O O O O O O O O Hf Hf O O O Hf Hf Hf O O O O O O Hf Hf O Dy Dy Dy O O O Nd O O O Nd O Nd Dy O O O O O Nd", "tags": "00010100001101010001111001111001111101100101001000011001000111011110001111212111112121212121211111221211212122221112212222211211122122121222122211111111111111111111", "positions_angstrom": [[9.522, 5.212, 6.244], [1.116, 10.161, 7.455], [8.882, 2.516, 6.237], [1.627, 8.138, 12.601], [2.77, 6.05, 5.412], [7.722, 2.97, 12.556], [8.828, 3.955, 5.46], [6.67, 3.954, 8.81], [2.35, 8.626, 5.53], [1.227, 9.735, 5.865], [0.626, 8.585, 10.221], [9.352, 5.813, 12.236], [7.623, 1.512, 5.97], [4.21, 8.266, 9.876], [9.323, 7.994, 6.184], [3.555, 4.394, 8.895], [2.025, 3.406, 5.149], [4.542, 7.228, 8.695], [2.175, 1.933, 7.2], [0.605, 9.146, 11.821], [8.86, 0.552, 10.413], [0.882, 2.017, 9.341], [2.61, 2.233, 11.317], [5.944, 7.46, 7.876], [6.15, 8.318, 6.496], [1.443, 0.07, 11.697], [9.504, 6.964, 16.254], [9.979, 7.757, 9.341], [2.77, 0.346, 9.38], [8.635, 5.38, 7.612], [1.447, 2.0, 5.743], [6.42, 9.73, 10.055], [6.112, 2.035, 10.756], [5.179, 9.2, 10.932], [9.827, 5.099, 10.954], [1.491, 3.06, 10.434], [1.71, 0.561, 5.022], [4.322, 3.071, 9.23], [4.171, 10.398, 11.44], [3.375, 7.465, 5.98], [9.518, 6.581, 5.402], [6.551, 1.871, 12.363], [7.717, 8.217, 6.076], [4.326, 5.764, 9.356], [3.365, 7.484, 7.605], [2.111, 4.739, 6.125], [2.974, 1.666, 16.131], [8.258, 4.146, 8.587], [6.875, 0.624, 7.136], [3.033, 4.495, 7.421], [9.944, 7.774, 7.69], [7.205, 0.441, 12.751], [0.392, 3.835, 11.31], [5.924, 9.937, 6.589], [8.842, 2.826, 7.835], [8.572, 8.42, 9.727], [4.935, 7.755, 5.525], [0.576, 4.932, 6.624], [10.242, 9.147, 5.496], [10.453, 6.24, 9.874], [8.02, 9.993, 9.625], [5.875, 2.611, 9.303], [5.98, 1.523, 8.129], [5.336, 8.113, 12.067], [2.804, 0.607, 10.996], [8.789, 4.278, 10.06], [9.768, 9.42, 12.589], [1.67, 0.915, 8.352], [10.326, 1.927, 5.865], [8.086, 10.448, 7.982], [2.253, 4.406, 9.861], [1.799, 9.257, 16.394], [0.944, 8.676, 19.398], [6.692, 10.014, 15.795], [1.242, 4.497, 23.6], [5.297, 6.826, 13.657], [8.247, 5.942, 22.07], [2.794, 1.284, 17.728], [9.897, 0.405, 17.838], [10.054, 7.189, 19.476], [5.932, 3.348, 17.566], [-0.117, 6.865, 14.897], [6.49, 2.107, 21.594], [9.698, 1.93, 19.302], [1.235, 2.054, 23.537], [8.169, 0.815, 19.946], [2.99, 3.35, 23.176], [1.207, 1.208, 19.782], [6.492, 3.357, 23.181], [4.87, 3.539, 19.87], [4.745, 9.748, 23.597], [3.15, 2.305, 19.521], [9.988, 7.349, 21.579], [2.827, 7.424, 19.429], [10.057, 3.232, 14.11], [1.285, 6.155, 19.966], [7.883, 9.773, 17.665], [1.433, 10.138, 18.167], [6.495, 10.076, 21.783], [8.248, 9.754, 23.594], [6.37, 2.116, 19.463], [2.995, 4.821, 21.785], [8.765, 8.434, 16.264], [6.737, 7.198, 19.432], [9.991, 10.076, 21.773], [4.705, 0.982, 19.917], [2.99, 2.1, 21.589], [3.487, 5.701, 12.688], [4.745, 0.691, 22.074], [9.995, 8.603, 23.163], [1.242, 0.688, 22.062], [9.983, 2.103, 21.583], [7.129, 7.254, 14.056], [6.207, 8.692, 18.208], [8.362, 6.066, 19.954], [8.243, 2.061, 23.546], [4.745, 5.939, 22.073], [8.059, 3.31, 19.351], [2.996, 8.602, 23.167], [6.505, 7.355, 21.588], [2.998, 7.348, 21.584], [2.997, 10.072, 21.776], [4.739, 4.5, 23.605], [3.518, 6.636, 17.724], [2.836, 3.898, 18.433], [1.244, 7.306, 23.532], [1.481, 1.733, 15.54], [4.563, 4.878, 18.356], [9.991, 2.18, 15.748], [8.254, 7.311, 23.545], [6.494, 4.827, 21.791], [6.804, 0.988, 17.805], [8.242, 0.695, 22.068], [1.244, 5.934, 22.066], [7.844, 4.186, 17.518], [4.738, 2.057, 23.55], [4.014, 7.59, 14.914], [4.75, 7.307, 23.543], [8.244, 4.505, 23.601], [9.993, 4.821, 21.78], [6.514, 5.766, 18.056], [6.5, 8.604, 23.173], [9.99, 3.351, 23.172], [1.246, 9.748, 23.587], [1.784, 7.821, 14.903], [3.992, 3.752, 13.752], [6.057, 1.704, 15.853], [10.406, 6.772, 17.562], [8.489, 5.68, 16.232], [5.278, 2.151, 13.303], [8.236, 4.843, 14.043], [3.818, 3.031, 15.748], [9.27, 0.633, 14.753], [7.895, 3.057, 15.783], [9.479, 1.429, 12.578], [4.726, 6.365, 19.927], [4.482, 9.008, 16.758], [8.036, 9.278, 14.24], [3.254, 9.246, 18.711], [5.727, 4.905, 14.022], [8.477, 8.465, 19.118], [4.053, 0.542, 15.652], [9.811, 3.118, 17.602], [2.497, 6.689, 11.113]]}, "notes_on_the_results": {"known_limit": "Where our DFT code holds a lanthanide's 4f shell in the core, it uses pslibrary's PAW files with an added f projector. That projector was set by agreement with VASP, so a repeat in VASP isn't wholly independent. "}, "run_times": ["melt and quench of 2 cells with the learned potential PET-MAD, 64 runs (164 atoms): 3,372 to 6,911 s each on 4 vCPUs (AMD EPYC).", "r²SCAN relaxation in our DFT code, 128 runs (164 atoms): 130 to 1,704 s each on 16 vCPUs (AMD EPYC, Intel Xeon).", "HSE06 single point in our DFT code, 4 runs (164 atoms): 450 to 790 s each on 16 vCPUs (AMD EPYC)."]}